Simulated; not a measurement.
{"formula": "Y3Pd2Cu", "space_group": "P2_1/m", "property": "optical response and colour of a metal", "method": {"name": "r²SCAN", "program": "dft", "known_error": "In our tests on 21 metals, its reflectance near 633 nm missed the measured one by 4 percentage points in the median, but by 19 to 28 in copper, TiN and AuAl₂, and in an earlier test by 38 in VN."}, "notes": ["The spectrum is that of independent particles, without local fields or spin–orbit coupling. The free electrons' damping isn't calculated, but taken as 0.1 eV. The transitions between bands are smeared by 0.1 eV, and their lifetimes, which would smooth peaks and dips, are left out.", "A reflectance is a flat surface's at normal incidence, and the colour is that of its mirror reflection in daylight. They and ε are means over polarisations. The film is free-standing and has that mean ε, and the sunlight is AM1.5G. The sphere is far smaller than the wavelength, and a value for a range is a mean over photon energy.", "The lowest plasmon is taken as the first energy at which ε₁ rises through zero with an ε₂ under 2, or under 5 if that zero is sharp. The strongest peak of energy loss can lie far higher. Over 8 eV ε₁ often grazes zero, so the plasmon can be many eV wide, and another zero could have counted. Its energy hasn't been tested against measurement."], "structure": {"cell": {"a": 5.517, "b": 4.543, "c": 10.665, "beta": 97.1}, "sites": [["Y", "2e", 0.094, 0.25, 0.2894], ["Y", "2e", 0.2442, 0.25, 0.9552], ["Y", "2e", 0.3831, 0.25, 0.6223], ["Pd", "2e", 0.5674, 0.25, 0.1901], ["Pd", "2e", 0.8539, 0.25, 0.5289], ["Cu", "2e", 0.7148, 0.25, 0.8573]], "relaxed_in": "r²SCAN", "starting_structure": "a guess, made by putting other elements into another crystal's structure, and relaxing or resizing it with learned potentials"}, "values": {"unscreened_plasma_energy_of_free_electrons_eV": 2.96, "least_unscreened_plasma_energy_over_polarisations_eV": 2.56, "polarisation_of_plasmon_and_onset": "in the direction in which the crystal conducts best", "lowest_plasmon_eV": 11.7, "interband_onset_eV": null, "reflectance_percent": {"450 nm": 41, "550 nm": 51, "633 nm": 55, "650 nm": 56}, "permittivity_at_633_nm": {"ε1": -4.8, "ε2": 14}, "interband_ε2": {"0.5 eV": 69, "0.75 eV": 55, "1 eV": 35, "1.25 eV": 26, "1.5 eV": 18, "2 eV": 13, "3 eV": 8.5, "5 eV": 6.5}, "plasmonic_quality_−ε1/ε2_at_633_nm": 0.35, "colour_CIELAB": {"L*": 77, "a*": 0, "b*": 10, "C*": 10}, "sunlight_absorbed_by_an_opaque_piece_percent": 41, "daylight_through_a_10_nm_film_percent": 36, "width_of_hyperbolic_range_eV": 0.0, "absorption_of_a_small_sphere_in_water_um2_per_um3": {"400 to 700 nm": 24, "700 to 1350 nm": 6.4}, "mean_interband_ε2_from_800_to_2500_nm": 38}, "ground_state": {"method": "r²SCAN", "program": "dft", "energy_above_hull_meV_per_atom": 2, "magnetic_order": "none"}, "notes_on_the_results": {"notes": ["The free electrons' plasma energy is 2.96 eV (3.4 along b, 2.9 perpendicular to the ab plane and 2.6 along a). The plasmon is given for light polarised in the direction in which the crystal conducts best. That polarisation's ε₁ first rises through zero at 2.45 eV, but with an ε₂ of 7.0 that is too damped to count as a plasmon. The lowest zero that is sharp, or has little loss, is the plasmon at 11.70 eV.", "For light polarised in the direction in which the crystal conducts best, the ε₂ of the transitions between bands is already over 1 at 0.3 eV, the lowest energy that is looked at, so no onset is given. A clear window, in which it stays under 1 just above the plasmon, is looked for only where the plasmon lies under 5 eV.", "At 633 nm, depending on the polarisation, the reflectance runs from 51 to 60%, a contrast of 9 points.", "The absorption of a small sphere of it in water has no strong, clear peak between 0.5 and 5 eV, but rises to 76 μm² per μm³ by 5 eV. The sphere's plasmon needs ε₁ near −3.5 and a small ε₂.", "From 2.46 eV to 4.22 eV, ε₁ is negative for one polarisation and positive for another, and that is the widest of several such stretches. But to count as hyperbolic it has to be larger in size than ε₂ in both, and no such range is 0.05 eV wide. Within that stretch it comes nearest at 2.71 eV, where ε is −2.7 + 9.4i nearly perpendicular to the bc plane and 2.0 + 7.3i along b."]}, "run_times": {"this_property": ["r²SCAN single point with independent-particle optics (12 atoms, 216 k-points, 215 bands, k·p interpolation between the k-points): 67 s on 16 vCPUs (AMD EPYC)."]}}